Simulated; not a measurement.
{"formula": "TiNi2Ru", "space_group": "P4/mmm", "property": "Mössbauer parameters", "of": {"nucleus": "99Ru"}, "method": {"name": "r²SCAN", "program": "dft", "known_error": "In our tests its isomer shifts missed 11 measured ones by 0.06 mm/s on average, of a range of 1.9."}, "notes": ["The parameters are for atoms at rest. Velocities are for the γ ray of 89.4 keV. The coupling is eQVzz, for the excited level's tabulated quadrupole moment Q of +231 mb (Stone, IAEA, INDC(NDS)-0833, 2021).", "The hyperfine field rests on the calculated magnetic order, leaves out its orbital and dipolar parts, which can be as large, and isn't given as a value. In our tests on two oxides, with parallel spins, it was 0.9 and 2.9 times the measured one.", "The isomer shift is against Ru metal, from the density at the nucleus by a straight line that is fitted to the measured shifts of 11 sites. Four of those are complex ions, which we calculated in salts of our own choice. We haven't compared this nucleus's calculated couplings with measured ones.", "The gradients are those of the magnetic state, whose order, uneven filling of the orbitals or slight distortion can give a site a gradient or an asymmetry that the structure's symmetry forbids.", "The remaining notes are on the crystal's structure and ground state.", "r²SCAN can give a metal moments that are too large, or that the real one lacks, and can choose the wrong order."], "caution": "The crystal's structure or ground state is in some doubt; see the notes after the results.", "values": {"sites": {"Ru": {"isomer_shift_mm_per_s": 0.02, "quadrupole_coupling_mm_per_s": -0.47, "Vzz_1e21_V_per_m2": -6.02, "asymmetry": 0, "Vzz_axis": "along c", "contact_hyperfine_field_T": null}}}, "structure": {"cell": {"a": 3.614, "c": 3.788}, "sites": [["Ti", "1a", 0, 0, 0], ["Ni", "2e", 0, 0.5, 0.5], ["Ru", "1c", 0.5, 0.5, 0]], "relaxed_in": "r²SCAN", "starting_structure": "a calculated one from the Alexandria database"}, "ground_state": {"method": "r²SCAN", "program": "dft", "energy_above_hull_meV_per_atom": 70, "magnetic_order": "ferromagnetic"}, "notes_on_the_results": {"notes": ["At Ru the calculation gives a contact hyperfine field of −10.9 T, counted as positive along the crystal's net spin moment.", "By Löwdin's projections, Ru's d orbitals hold 7.50 electrons, and dxy + dx²−y² − (dxz + dyz)/2 − dz² is +0.08, with z along the axis of Vzz. These counts move charge from anions to cations, so they compare only between sites with like neighbours, and to about 0.03 electron. A positive imbalance makes Vzz more positive, but uneven p orbitals, which aren't counted, often outweigh it.", "The remaining notes are on the crystal's structure and ground state.", "The ground state leaves out spin–orbit coupling, which is strong on Ru, and can change or remove the moments, and with them the order and any gap."]}, "run_times": {"this_property": ["r²SCAN single point with electric field gradients, 2 runs (4 atoms, spin-polarised): 65 s (7,680 k-points) and 2.1 min (20,328 k-points) on 16 vCPUs (Intel Xeon).", "r²SCAN single point (4 atoms, 4,056 k-points, spin-polarised): 68 s on 4 vCPUs (AMD EPYC).", "Together these used 56 vCPU-minutes."]}}